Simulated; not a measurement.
{"formula": "RhPd3Pt2", "space_group": "P4/mmm", "property": "plasma frequency and Fermi velocity", "method": {"name": "r²SCAN", "program": "The DFT code and BoltzTraP2 26.3.1", "known_error": "In our tests on 28 metals, its plasma frequencies missed the measured ones by 13% in the median and were mostly too high, most of all in the magnets Fe and FeSn, at 1.7 and 2.6 times the measured."}, "notes": ["BoltzTraP2 interpolated the bands from 9520 irreducible k-points. The sums over the Fermi surface are at 300 K, without spin–orbit coupling. The plasma frequency is Drude's, unscreened. All electrons are taken to have one mean free path λ, which isn't calculated. Correlations that make electrons heavier are left out.", "These are the figures of the magnetic order that is given, and can change much with that order.", "The remaining notes are on the crystal's structure and ground state.", "The magnetic orders were compared without spin–orbit coupling, which is strong on Rh, and can change which is lowest.", "r²SCAN can give a metal moments that are too large, or that the real one lacks, and can choose the wrong order."], "values": {"plasma_frequency_eV": 6.52, "rms_fermi_velocity_1e5_m_per_s": 4.1, "resistivity_times_mean_free_path_1e-16_ohm_m2": 5.86, "lowest_plasma_frequency_eV": 5.9, "highest_plasma_frequency_eV": 6.8, "resistivity_times_mean_free_path_along_best_axis_1e-16_ohm_m2": 5.43, "resistivity_times_mean_free_path_along_worst_axis_1e-16_ohm_m2": 6.96, "spin_polarisation_of_current_percent": 7}, "structure": {"cell": {"a": 2.745, "c": 11.883}, "sites": [["Rh", "1a", 0, 0, 0], ["Pd", "1d", 0.5, 0.5, 0.5], ["Pd", "2h", 0.5, 0.5, 0.162], ["Pt", "2g", 0, 0, 0.332]], "relaxed_in": "r²SCAN", "starting_structure": "a calculated one from the Alexandria database"}, "ground_state": {"method": "r²SCAN", "program": "dft", "energy_above_hull_meV_per_atom": 39, "magnetic_order": "ferromagnetic"}, "notes_on_the_results": {"notes": ["The plasma frequency is 6.80 eV in the ab plane and 5.90 along c, with a root mean square of 6.52.", "The resistivity times λ is 5.43 × 10⁻¹⁶ Ω m² in the ab plane and 6.96 along c, with a harmonic mean of 5.86.", "The mean plasma frequency is 4.78 eV for the majority spin and 4.43 eV for the minority spin, which add in squares. In these sums the two spins have 0.60 and 0.85 states per eV and atom, with root-mean-square velocities of 4.67 and 3.64 × 10⁵ m/s. With one relaxation time, the current's spin polarisation is 7%, in favour of the majority spin."]}, "run_times": {"this_property": ["r²SCAN single point with band energies, 35 runs (6 atoms, 1,296 k-points, spin-polarised): from 15 s (bands at 98 k-points) to 40 s (bands at 320 k-points) on 16 vCPUs, summing to 13 min.", "BoltzTraP2, band interpolation and Boltzmann transport, 4 runs (6 atoms): from 26 s (28 bands, 98 irreducible k-points) to 71 s (28 bands, 1,377 irreducible k-points) on 4 vCPUs (AMD EPYC), summing to 2.8 min.", "BoltzTraP2, band interpolation and Boltzmann transport, 2 runs (6 atoms, 29 bands): 1.8 min (3,570 irreducible k-points) and 8.4 min (9,520 irreducible k-points) on 32 vCPUs (AMD EPYC).", "Together these used 9.0 vCPU-hours."]}}